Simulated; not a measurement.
{"series": "The ions of Cu(N2)X, in the gas", "what_changes": "the ligand X", "about": "These values are gathered from the members' own records, and the series may have further members that aren't given here. A pair of members is compared in the methods that have both. The methods disagree on it if two put it in opposite orders, each by more than any stated margin, and it's otherwise too close to tell if one is within that margin. Signs are counted likewise. A percentage is null where the mean size is within the margin. Agreement between methods doesn't show that they're right.", "quantities": [{"quantity": "the vertical ionisation energy, in eV", "methods_and_checks": ["Single points in PySCF, in a triple-zeta basis with diffuse functions (quadruple zeta for CCSD(T)), on ωB97X-D3(BJ) structures, with a shared spin–orbit shift and, unless the value is vertical, zero-point energy. A member may never have been made. The check that follows covers only the members that are marked as within it. On 24 measured vertical ionisation energies of transition metals' compounds (d⁰ and d¹⁰ halides and oxides, metallocenes and two carbonyls), ωB97M-V is off by a mean of 0.22 eV (2.3%), which passes the limit of 5% that was set beforehand, as do its trends."], "members": [{"member": "CuCp(N2) (X = Cp)", "ωB97M-V": 7.73, "PBE0-D3(BJ)": 7.73, "r²SCAN-D4": 7.76, "B2GP-PLYP-D3(BJ)": 7.84, "CCSD(T)": 7.83}, {"member": "CuCl(N2) (X = Cl)", "ωB97M-V": 9.89, "PBE0-D3(BJ)": 9.83, "r²SCAN-D4": 9.84, "B2GP-PLYP-D3(BJ)": 9.98, "CCSD(T)": 10.01}, {"member": "Cu(acac)(N2) (X = acac, acetylacetonato)", "note": "In PBE0-D3(BJ) and r²SCAN-D4, Cu(acac)(N2)⁺ at the neutral's structure slid away from the electronic state that it started in.", "ωB97M-V": 8.15, "PBE0-D3(BJ)": 7.84, "r²SCAN-D4": 7.7, "B2GP-PLYP-D3(BJ)": 8.3}, {"member": "Cu(nacnac)(N2) (X = nacnac, N,N'-dimethyl-2,4-pentanediiminato)", "note": "In the reference determinant of B2GP-PLYP-D3(BJ), Cu(nacnac)(N2)⁺ at the neutral's structure is a mixture of spins (⟨S²⟩ is 0.94, against 0.75 for a pure doublet), which makes B2GP-PLYP-D3(BJ) less sure.", "ωB97M-V": 6.61, "PBE0-D3(BJ)": 6.59, "r²SCAN-D4": 6.64, "B2GP-PLYP-D3(BJ)": 6.84}], "agreement": {"margin": 0.05, "all methods": {"on_each_member's_sign": {"agree": 4, "disagree": 0}, "on_each_pair's_order": {"agree": 5, "disagree": 1}}, "PBE0-D3(BJ) against ωB97M-V": {"on_each_member's_sign": {"agree": 4, "disagree": 0}, "on_each_pair's_order": {"agree": 6, "disagree": 0}, "mean_difference": -0.0975, "mean_absolute_difference_as_percent_of_the_mean_size": 1.2, "mean_absolute_difference_in_changes_between_members_as_percent_of_their_mean_size": 9.5}, "r²SCAN-D4 against ωB97M-V": {"on_each_member's_sign": {"agree": 4, "disagree": 0}, "on_each_pair's_order": {"agree": 5, "disagree": 1}, "mean_difference": -0.11, "mean_absolute_difference_as_percent_of_the_mean_size": 1.7, "mean_absolute_difference_in_changes_between_members_as_percent_of_their_mean_size": 14.8}, "B2GP-PLYP-D3(BJ) against ωB97M-V": {"on_each_member's_sign": {"agree": 4, "disagree": 0}, "on_each_pair's_order": {"agree": 6, "disagree": 0}, "mean_difference": 0.145, "mean_absolute_difference_as_percent_of_the_mean_size": 1.8, "mean_absolute_difference_in_changes_between_members_as_percent_of_their_mean_size": 4.5}, "CCSD(T) against ωB97M-V": {"on_each_member's_sign": {"agree": 2, "disagree": 0}, "on_each_pair's_order": {"agree": 1, "disagree": 0}, "mean_difference": 0.11, "mean_absolute_difference_as_percent_of_the_mean_size": 1.2, "mean_absolute_difference_in_changes_between_members_as_percent_of_their_mean_size": 0.9}}}, {"quantity": "the adiabatic ionisation energy, in eV", "methods_and_checks": ["Single points in PySCF, in a triple-zeta basis with diffuse functions (quadruple zeta for CCSD(T)), on ωB97X-D3(BJ) structures, with a shared spin–orbit shift and, unless the value is vertical, zero-point energy. A member may never have been made. Each ion has the lowest form that any start reached. Other isomers weren't searched for, and may lie lower. The check that follows covers only the members that are marked as within it. On 23 measured adiabatic ionisation energies of transition metals' compounds (small oxides, carbonyls, Cp compounds and three monofluorides), ωB97M-V is off by a mean of 0.22 eV (2.9%), which passes the limit of 5% that was set beforehand, as do its trends."], "members": [{"member": "CuCp(N2) (X = Cp)", "note": "CuCp(N2)⁺ keeps 1 imaginary mode, of up to 80i cm⁻¹, which pushing the atoms that way didn't remove.", "ωB97M-V": 7.52, "PBE0-D3(BJ)": 7.58, "r²SCAN-D4": 7.68, "B2GP-PLYP-D3(BJ)": 7.72, "CCSD(T)": 7.68}, {"member": "CuCl(N2) (X = Cl)", "ωB97M-V": 9.83, "PBE0-D3(BJ)": 9.8, "r²SCAN-D4": 9.85, "B2GP-PLYP-D3(BJ)": 9.96, "CCSD(T)": 10.05}, {"member": "Cu(acac)(N2) (X = acac, acetylacetonato)", "note": "In r²SCAN-D4 the adiabatic ionisation energy is above the vertical one, by up to 0.31 eV in electronic energy, which a method's own lowest structures and states couldn't give. These are single points on ωB97X-D3(BJ)'s, so at least one of the two values is poor there.", "ωB97M-V": 7.75, "PBE0-D3(BJ)": 7.81, "r²SCAN-D4": 7.95, "B2GP-PLYP-D3(BJ)": 7.93}, {"member": "Cu(nacnac)(N2) (X = nacnac, N,N'-dimethyl-2,4-pentanediiminato)", "note": "In the reference determinant of B2GP-PLYP-D3(BJ), Cu(nacnac)(N2)⁺ is a mixture of spins (⟨S²⟩ is 0.91, against 0.75 for a pure doublet), which makes B2GP-PLYP-D3(BJ) less sure.", "ωB97M-V": 6.47, "PBE0-D3(BJ)": 6.51, "r²SCAN-D4": 6.62, "B2GP-PLYP-D3(BJ)": 6.75}], "agreement": {"margin": 0.05, "all methods": {"on_each_member's_sign": {"agree": 4, "disagree": 0}, "on_each_pair's_order": {"agree": 6, "disagree": 0}}, "PBE0-D3(BJ) against ωB97M-V": {"on_each_member's_sign": {"agree": 4, "disagree": 0}, "on_each_pair's_order": {"agree": 6, "disagree": 0}, "mean_difference": 0.0325, "mean_absolute_difference_as_percent_of_the_mean_size": 0.6, "mean_absolute_difference_in_changes_between_members_as_percent_of_their_mean_size": 2.8}, "r²SCAN-D4 against ωB97M-V": {"on_each_member's_sign": {"agree": 4, "disagree": 0}, "on_each_pair's_order": {"agree": 6, "disagree": 0}, "mean_difference": 0.133, "mean_absolute_difference_as_percent_of_the_mean_size": 1.7, "mean_absolute_difference_in_changes_between_members_as_percent_of_their_mean_size": 5.3}, "B2GP-PLYP-D3(BJ) against ωB97M-V": {"on_each_member's_sign": {"agree": 4, "disagree": 0}, "on_each_pair's_order": {"agree": 6, "disagree": 0}, "mean_difference": 0.198, "mean_absolute_difference_as_percent_of_the_mean_size": 2.5, "mean_absolute_difference_in_changes_between_members_as_percent_of_their_mean_size": 4.6}, "CCSD(T) against ωB97M-V": {"on_each_member's_sign": {"agree": 2, "disagree": 0}, "on_each_pair's_order": {"agree": 1, "disagree": 0}, "mean_difference": 0.19, "mean_absolute_difference_as_percent_of_the_mean_size": 2.2, "mean_absolute_difference_in_changes_between_members_as_percent_of_their_mean_size": 2.6}}}, {"quantity": "the adiabatic electron affinity, in eV", "methods_and_checks": ["Single points in PySCF, in a triple-zeta basis with diffuse functions (quadruple zeta for CCSD(T)), on ωB97X-D3(BJ) structures, with a shared spin–orbit shift and, unless the value is vertical, zero-point energy. A member may never have been made. Each ion has the lowest form that any start reached. Other isomers weren't searched for, and may lie lower. The check that follows covers only the members that are marked as within it. On 36 measured adiabatic electron affinities of transition metals' compounds (mostly oxides and carbonyls, with only two halides), ωB97M-V is off by a mean of 0.20 eV (9.8%), which passes the limit of 12% that was set beforehand, as do its trends."], "members": [{"member": "CuCp(N2) (X = Cp)", "note": "In ωB97M-V the anion lies above the neutral and a free electron, so it's at best metastable.", "ωB97M-V": -0.12, "PBE0-D3(BJ)": -0.01, "r²SCAN-D4": -0.05, "B2GP-PLYP-D3(BJ)": -0.26, "CCSD(T)": -0.39}, {"member": "CuCl(N2) (X = Cl)", "ωB97M-V": 0.51, "PBE0-D3(BJ)": 0.63, "r²SCAN-D4": 0.64, "B2GP-PLYP-D3(BJ)": 0.39, "CCSD(T)": 0.34}, {"member": "Cu(acac)(N2) (X = acac, acetylacetonato)", "note": "In ωB97M-V the anion lies above the neutral and a free electron, so it's at best metastable.", "ωB97M-V": -0.21, "PBE0-D3(BJ)": -0.09, "r²SCAN-D4": -0.04, "B2GP-PLYP-D3(BJ)": -0.39}, {"member": "Cu(nacnac)(N2) (X = nacnac, N,N'-dimethyl-2,4-pentanediiminato)", "note": "The lowest form found of Cu(nacnac)(N2)⁻ doesn't hold its electron in ωB97M-V."}], "agreement": {"margin": 0.05, "all methods": {"on_each_member's_sign": {"agree": 1, "disagree": 0, "too_close_to_tell": 2}, "on_each_pair's_order": {"agree": 2, "disagree": 0, "too_close_to_tell": 1}}, "PBE0-D3(BJ) against ωB97M-V": {"on_each_member's_sign": {"agree": 2, "disagree": 0, "too_close_to_tell": 1}, "on_each_pair's_order": {"agree": 3, "disagree": 0}, "mean_difference": 0.117, "mean_absolute_difference_as_percent_of_the_mean_size": 41.7, "mean_absolute_difference_in_changes_between_members_as_percent_of_their_mean_size": 1.4}, "r²SCAN-D4 against ωB97M-V": {"on_each_member's_sign": {"agree": 1, "disagree": 0, "too_close_to_tell": 2}, "on_each_pair's_order": {"agree": 2, "disagree": 0, "too_close_to_tell": 1}, "mean_difference": 0.123, "mean_absolute_difference_as_percent_of_the_mean_size": 44.0, "mean_absolute_difference_in_changes_between_members_as_percent_of_their_mean_size": 13.9}, "B2GP-PLYP-D3(BJ) against ωB97M-V": {"on_each_member's_sign": {"agree": 3, "disagree": 0}, "on_each_pair's_order": {"agree": 3, "disagree": 0}, "mean_difference": -0.147, "mean_absolute_difference_as_percent_of_the_mean_size": 52.4, "mean_absolute_difference_in_changes_between_members_as_percent_of_their_mean_size": 8.3}, "CCSD(T) against ωB97M-V": {"on_each_member's_sign": {"agree": 2, "disagree": 0}, "on_each_pair's_order": {"agree": 1, "disagree": 0}, "mean_difference": -0.22, "mean_absolute_difference_as_percent_of_the_mean_size": 69.8, "mean_absolute_difference_in_changes_between_members_as_percent_of_their_mean_size": 15.9}}}, {"quantity": "the peak of the total cross section for ionisation by electrons, in Å²", "methods_and_checks": ["The binary-encounter-Bethe (BEB) model, on PySCF's Hartree–Fock orbitals with its threshold moved to DFT's ionisation energy, or on G₀W₀'s levels from ωB97X-D3(BJ). Both have core potentials beyond Ne. On 1 measured peak cross section of a transition metal's compound, BEB on Hartree–Fock's levels is off by 0.30 Å² (2.0%), but that is too few to judge."], "members": [{"member": "CuCp(N2) (X = Cp)", "BEB on Hartree–Fock's levels": 15.6, "BEB on G₀W₀'s levels": 18.7}, {"member": "CuCl(N2) (X = Cl)", "BEB on Hartree–Fock's levels": 8.83, "BEB on G₀W₀'s levels": 9.54}, {"member": "Cu(acac)(N2) (X = acac, acetylacetonato)", "BEB on Hartree–Fock's levels": 18.7, "BEB on G₀W₀'s levels": 22.7}, {"member": "Cu(nacnac)(N2) (X = nacnac, N,N'-dimethyl-2,4-pentanediiminato)", "BEB on Hartree–Fock's levels": 26.1, "BEB on G₀W₀'s levels": 30.9}], "agreement": {"BEB on G₀W₀'s levels against BEB on Hartree–Fock's levels": {"on_each_member's_sign": {"agree": 4, "disagree": 0}, "on_each_pair's_order": {"agree": 6, "disagree": 0}, "mean_difference": 3.15, "mean_absolute_difference_as_percent_of_the_mean_size": 18.2, "mean_absolute_difference_in_changes_between_members_as_percent_of_their_mean_size": 24.0}}}, {"quantity": "the mean static electronic polarisability, in Å³", "methods_and_checks": ["ωB97M-V without its VV10 term, in PySCF, with all electrons in x2c-TZVPPall and diffuse functions. The polarisability is the electronic part alone, from the dipole in small static fields. The check that follows covers only the members that are marked as within it. On 16 measured polarisabilities (of hydrides, halides, three metallocenes and OsO4), ωB97M-V is off by a mean of 0.31 Å³ (3.6%), which passes the limit of 6% that was set beforehand, as do its trends."], "members": [{"member": "CuCp(N2) (X = Cp)", "ωB97M-V": 14.1}, {"member": "CuCl(N2) (X = Cl)", "ωB97M-V": 7.77}, {"member": "Cu(acac)(N2) (X = acac, acetylacetonato)", "ωB97M-V": 16.4}, {"member": "Cu(nacnac)(N2) (X = nacnac, N,N'-dimethyl-2,4-pentanediiminato)", "ωB97M-V": 22.6}]}]}